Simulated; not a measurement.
{"formula": "Sr4TaVO8", "space_group": "Cmmm", "property": "phonon spectrum", "method": {"name": "harmonic phonons by finite displacements in r²SCAN+U", "program": "Our DFT code for the forces and phonopy 4.13 for the interpolation, with our own scripts for the force constants and sums", "known_error": "In our tests of r²SCAN, 11 of 136 crystals with a measured structure had an imaginary mode, and in 7 crystals whose lowest mode was at 20i to 73i cm⁻¹, VASP's lay within 9 cm⁻¹ of it."}, "notes": ["The force constants are from frozen waves at 8 distinct wavevectors, on a superlattice that is at least 11 Å across.", "Its magnetic state has less symmetry than its space group, as has any distortion that comes with it, which can split modes, and where it makes two kinds of one named point, the softer is listed.", "The LO–TO splitting is from Born charges and ε∞ found by perturbation theory in our DFT code with PBEsol+U, on the crystal as relaxed in PBEsol+U, with a U of 2.4 eV on V, so the longitudinal modes and the highest frequency are less sure than the rest.", "The zone's boundary is listed only where a wave doubles the cell.", "The dispersion's lines are in the reciprocal axes of the conventional cell, and run from Γ up to the wave that doubles the primitive cell. A point with * is interpolated, which is least sure for the lowest branches, and can make a real mode imaginary. At ζ = 0 the longitudinal modes have their shift for that direction. The moments make some equivalent directions unlike. Each line is only one of those, and its indices don't say which.", "A negative frequency is an imaginary one.", "Wavevectors q are in the reciprocal axes of the conventional cell. After ≡ comes the shortest equivalent one.", "The values leave out spin–orbit coupling.", "The remaining notes are on the crystal's structure and ground state.", "In our tests on oxides, the gap in r²SCAN with a U missed measured ones by 0.5 eV on average, and was about as often too wide as too narrow.", "r²SCAN+U can choose the wrong magnetic order, or give one to a crystal that really has none."], "caution": "Some of these results are doubtful; see the notes after them.", "structure": {"cell": {"a": 5.613, "b": 12.602, "c": 5.574}, "sites": [["Sr", "4i", 0, 0.3561, 0], ["Sr", "4j", 0, 0.1475, 0.5], ["Ta", "2a", 0, 0, 0], ["V", "2c", 0.5, 0, 0.5], ["O", "4i", 0, 0.1603, 0], ["O", "4j", 0, 0.34, 0.5], ["O", "8o", 0.2475, 0, 0.2474]], "relaxed_in": "r²SCAN+U (U = 1 eV on V)", "starting_structure": "a guess, made by putting other elements into another crystal's structure, and relaxing or resizing it with learned potentials"}, "values": {"has_imaginary_modes": null, "most_imaginary_frequency_cm-1": null, "most_imaginary_at": null, "highest_frequency_cm-1": null, "optical_frequencies_at_gamma_cm-1": null, "frequencies_at_zone_boundary_cm-1": null, "dispersion_cm-1": null, "density_of_states": null, "mean_frequency_cm-1": null, "zero_point_energy_meV_per_atom": null, "vibrational_entropy_J_per_K_mol_atoms": null, "isochoric_heat_capacity_J_per_K_mol_atoms": null}, "ground_state": {"method": "r²SCAN+U", "program": "our DFT code", "energy_above_hull_meV_per_atom": 0, "magnetic_order": "antiferromagnetic"}, "notes_on_the_results": {"notes": ["Those differ slightly, which adds to the error of any difference between the runs, and can by itself fail a check.", "There are imaginary modes at 8 of the 8 wavevectors that were calculated. The lowest calculated mode is 1648i cm⁻¹ at q = (1/2, 1/2, 0). It has 95% of its kinetic energy on O. O moves furthest. So the crystal, as calculated, would distort at 0 K. But the noise in the force constants is put at 25.98 eV/Å², far above the usual. With a Hubbard U that can mean that the slightest shifts rearrange the electrons, so that the forces aren't proportional to them. The size of that frequency then means little.", "The optical frequencies at Γ are without the shift of the longitudinal modes, which takes none above the highest.", "The sums over the modes don't count as values, since they need every mode to be real. With every imaginary mode, which is 6.7% of all, taken as a real one of the same size, the sums over the zone give a mean frequency of 322 cm⁻¹, a zero-point energy of 59.9 meV per atom, and at 298 K an entropy of 23.8 and a heat capacity of 20.0 J/(K·mol of atoms).", "With a Hubbard U, so large an imaginary mode, beside unusually noisy force constants, probably means that the electrons' calculated state is itself unstable, or nearly so, to an order of charges or orbitals that its cell or symmetry leaves out. It then doesn't show that the real crystal distorts. So none of its frequencies counts as a value.", "The forces are those of its calculated antiferromagnetic order at 0 K."]}, "run_times": {"this_property": ["Our DFT code, r²SCAN+U single point, 119 runs (spin-polarised): from 31 s (28 atoms, 64 k-points) to 21 min (56 atoms, 32 k-points) on 16 vCPUs (AMD EPYC), summing to 12 h.", "Our DFT code, r²SCAN+U single point, 2 runs (56 atoms, 32 k-points, spin-polarised): 35 to 44 min each on 16 vCPUs (AMD EPYC).", "Our DFT code, PBEsol+U single point, 2 runs (28 atoms, 24 k-points, spin-polarised): 20 to 25 s each on 4 vCPUs (AMD EPYC).", "Our DFT code, PBEsol+U single point (28 atoms, 120 k-points, spin-polarised): 26 s on 16 vCPUs (AMD EPYC).", "Our DFT code, PBEsol+U search for the lowest filling of the orbitals (28 atoms, 12 k-points, spin-polarised, light settings): 1.8 min on 4 vCPUs (AMD EPYC).", "Our DFT code, PBEsol+U relaxation (28 atoms, 24 k-points, spin-polarised, 6 steps): 19 s on 16 vCPUs (AMD EPYC).", "Our DFT code, PBEsol+U single point with band energies, 3 runs (28 atoms, 120 k-points, spin-polarised): from 23 s (bands at 10 k-points) to 43 s (bands at 81 k-points) on 16 vCPUs (AMD EPYC), summing to 91 s.", "Our DFT code, PBEsol+U DFPT permittivity and Born charges with their ground state (28 atoms, 60 k-points, further k-points of its own for the field's response, spin-polarised): 5.6 min on 16 vCPUs (AMD EPYC).", "phonopy, phonon spectrum and thermal properties from given force constants (14 atoms): 4 s on 4 vCPUs (AMD EPYC).", "phonopy, phonon density of states from given force constants (14 atoms): 2 s on 4 vCPUs (AMD EPYC).", "phonopy, phonon dispersion from given force constants (14 atoms): 2 s on 4 vCPUs (AMD EPYC).", "Together these used 219 vCPU-hours."]}}